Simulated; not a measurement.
{"formula": "Sr3LuIrO6", "space_group": "R-3c", "property": "band gap", "method": {"name": "HSE06, without phonons or spin–orbit coupling, but for the values that name the coupling", "program": "dft", "known_error": "We have no test on such crystals, and in our tests on nine compounds of Pd, Pt or Ir without moments, none an oxide, fluoride or chloride, HSE06 missed the measured gap by 0.3 eV on average, either way."}, "notes": ["If this gap lies between the filled and the empty d levels of Ir, excitations within that shell can absorb light far below it.", "The change that spin–orbit coupling makes to the gap is from HSE06 made self-consistent with it."], "structure": {"cell": {"a": 9.739, "c": 11.337}, "sites": [["Sr", "18e", 0.369, 0, 0.25], ["Lu", "6a", 0, 0, 0.25], ["Ir", "6b", 0, 0, 0], ["O", "36f", 0.0209, 0.1769, 0.3844]], "relaxed_in": "r²SCAN", "starting_structure": "a guess, made by putting other elements into another crystal's structure, and relaxing or resizing it with learned potentials"}, "values": {"band_gap_eV": 3.76, "gap_type": "direct", "valence_top_at": "Γ", "conduction_bottom_at": "Γ", "least_direct_gap_eV": 3.76, "band_gap_with_spin_orbit_eV": 3.65, "gap_type_with_spin_orbit": "indirect, but nearly direct", "least_direct_gap_with_spin_orbit_eV": 3.66}, "ground_state": {"method": "r²SCAN", "program": "dft", "energy_above_hull_meV_per_atom": 0, "band_gap_eV": 2.82, "band_gap_with_spin_orbit_eV": 2.71, "magnetic_order": "none"}, "run_times": {"this_property": ["HSE06 single point with band energies, 2 runs (22 atoms, bands at 1 k-point): 28 s (32 k-points) and 30 s (3×3×3 k-mesh) on 16 vCPUs (Intel Xeon).", "HSE06+SOC single point with band energies (22 atoms, 3×3×3 k-mesh, bands at 1 k-point): 2.2 min on 32 vCPUs (Intel Xeon).", "Together these used 85 vCPU-minutes."]}}